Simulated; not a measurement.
{"formula": "MgZnSe2", "space_group": "Pmc2_1", "property": "surface energy and band edges", "of": {"face": "(1 0 0)", "terminations": ["ZnSe, with MgSe at 2.04 Å beneath it as cut", "MgSe, with ZnSe at 2.04 Å beneath it as cut"]}, "method": {"name": "r²SCAN+rVV10 on a slab, with HSE06 for the band edges that are marked so", "program": "dft", "known_error": "In our tests on ten faces, ionisation energies were on average 0.4 eV off in HSE06 and 0.8 in r²SCAN, and up to 1.1 and 1.7 too low (MgO), and seven faces' affinities 0.3 and 0.4 eV off on average, and up to 0.9 and 1.2; the surface energy is untested."}, "notes": ["The cut breaks 4.2 Mg–Se (2.55 Å) and 4.2 Zn–Se (2.47 Å) bonds per nm², for the two new faces together.", "The slab's two sides differ, so its energy and stress are their means, and any pair of numbers is in the order of the terminations.", "The slab is bare and stoichiometric. A learned potential (PET-OMat) chose its cut and starting positions, from which r²SCAN+rVV10 relaxed it, with its middle held. A reconstruction may have been missed.", "The remaining notes are on the crystal's structure and ground state.", "The gap in r²SCAN+rVV10 is typically 20 to 30% too narrow, by our tests."], "structure": {"cell": {"a": 4.081, "b": 7.11, "c": 6.685}, "sites": [["Mg", "2a", 0, 0.1706, 0], ["Zn", "2b", 0.5, 0.3363, 0.4994], ["Se", "2a", 0, 0.1738, 0.3841], ["Se", "2b", 0.5, 0.3436, 0.8662]], "relaxed_in": "r²SCAN+rVV10", "starting_structure": "a calculated one from the Alexandria database", "slab": {"atoms": 40, "thickness_A": 20.4, "surface_cell": {"a": 6.68, "b": 7.11, "gamma": 90.0}}}, "values": {"mean_surface_energy_J_per_m2": 0.54, "ionisation_energy_eV": [6.51, 5.97], "electron_affinity_eV": [4.01, 3.48], "ionisation_energy_hse06_eV": [6.82, 6.31], "electron_affinity_hse06_eV": [3.82, 3.31], "mean_tensile_surface_stress_averaged_over_directions_N_per_m": 0.3, "outer_atoms_move_out_from_slab_middle_A": [{"Zn": -0.51, "Se": 0.18}, {"Mg": -0.38, "Se": 0.14}]}, "ground_state": {"method": "r²SCAN+rVV10", "program": "dft", "energy_above_hull_meV_per_atom": 27, "magnetic_order": "none"}, "run_times": {"this_property": ["The learned potential PET-OMat, first guess at the structure, which DFT may not use (8 atoms): 8 s on 4 vCPUs (AMD EPYC).", "The learned potential PET-OMat, screening and relaxations of candidate slabs, 3 runs (at most 128 atoms): from 33 s (1 face) to 2.7 min (13 faces) on 16 vCPUs, summing to 3.9 min.", "r²SCAN+rVV10 relaxation in a fixed cell, 6 runs (cell with vacuum): from 11 s (16 atoms, 12 k-points, 4 steps) to 40 s (40 atoms, 6 k-points, 5 steps) on 16 vCPUs, summing to 2.2 min.", "r²SCAN+rVV10 single point, 10 runs: from 6 s (8 atoms, 54 k-points) to 72 s (24 atoms, 9 k-points, cell with vacuum) on 4 vCPUs, summing to 4.1 min.", "r²SCAN+rVV10 single point, 3 runs (40 atoms, 9 k-points, cell with vacuum): 13 to 33 s each on 16 vCPUs, summing to 68 s.", "r²SCAN+rVV10 single point with band energies, 3 runs (cell with vacuum): from 32 s (40 atoms, 9 k-points, bands at 16 k-points) to 43 s (24 atoms, 15 k-points, bands at 26 k-points) on 16 vCPUs, summing to 1.8 min.", "r²SCAN+rVV10 single point with band energies, 2 runs (8 atoms, bands at 1 k-point): 5 s (54 k-points) and 6 s (45 k-points) on 4 vCPUs (AMD EPYC).", "HSE06 single point, 4 runs: from 9 s (8 atoms, 54 k-points) to 49 s (24 atoms, 4 k-points, cell with vacuum) on 16 vCPUs, summing to 93 s.", "Together these used 3.1 vCPU-hours.", "These runs were for 3 cuts of its faces together."]}}